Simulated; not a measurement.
{"formula": "C18H4CuF10N2O4", "space_group": "P-1", "property": "orbital make-up of the electronic states", "method": {"name": "r²SCAN+rVV10, with Löwdin's projections of the states", "program": "our DFT code", "known_error": "In our tests on 61 crystals, our DFT code and VASP agreed within 0.05 eV on a centre and 1 point on a share nine times in ten, but another choice of orbitals often changes a share by 10 to 60% of itself, and typically moves a centre by 0.1 eV, or by 0.3 for an early metal's d and 0.7 for a metal's p."}, "notes": ["Our DFT code projects the states on free atoms' orbitals, made orthogonal by Löwdin's method, and our own script averages over energy, so counts and shares are approximate.", "A shell's centre is the mean energy of the middle 80% of its filled states, over all its element's atoms, and its marks are the means around their 10% and 90% points. Its count includes its share of the bonds, so a formally empty shell has one too.", "Energies are from the valence-band top, and states are counted down to −12 eV. A shell may have gaps between its marks, so its centre is a mean and needn't be a level. Weight in a distant band can pull a mark far out, and the centre too.", "The shares of the highest filled and the lowest empty state are means over any states that are degenerate with them. Those within 0.3 eV can differ, since a flatter band nearby can outweigh that state.", "The rest of the states lies in shells that aren't named, such as most elements' outer s, or in no orbital, as between the atoms. Most metals' empty p shells aren't projected on, so their neighbours' counts and shares take in part of that weight.", "The remaining notes are on the crystal's structure and ground state.", "Without a U, the gap in r²SCAN+rVV10 of a compound with moments on an open d shell can be several times too narrow.", "r²SCAN+rVV10 can choose the wrong magnetic order, or give one to a crystal that really has none."], "caution": "Some of these results are doubtful; see the notes after them.", "structure": {"cell": {"a": 4.65, "b": 12.646, "c": 14.962, "alpha": 91.53, "beta": 93.1, "gamma": 89.68}, "sites": [["Cu", "2i", 0.2388, 0.2509, 0.019], ["C", "2i", 0.1086, 0.5798, 0.0515], ["C", "2i", 0.2046, 0.4772, 0.0634], ["C", "2i", 0.2009, 0.7509, 0.8548], ["C", "2i", 0.2346, 0.2406, 0.8329], ["C", "2i", 0.2191, 0.8699, 0.7205], ["C", "2i", 0.2937, 0.0223, 0.0567], ["C", "2i", 0.3063, 0.7783, 0.7651], ["C", "2i", 0.3324, 0.3681, 0.7114], ["C", "2i", 0.3308, 0.7799, 0.3739], ["C", "2i", 0.3702, 0.2574, 0.355], ["C", "2i", 0.3333, 0.8985, 0.6408], ["C", "2i", 0.3609, 0.2676, 0.7457], ["C", "2i", 0.3632, 0.6787, 0.4072], ["C", "2i", 0.4018, 0.9206, 0.0468], ["C", "2i", 0.456, 0.1645, 0.3959], ["C", "2i", 0.4651, 0.3958, 0.6347], ["C", "2i", 0.4732, 0.8062, 0.2987], ["C", "2i", 0.488, 0.2848, 0.2759], ["O", "2i", 0.0186, 0.1856, 0.8344], ["O", "2i", 0.0502, 0.2155, 0.1283], ["O", "2i", 0.3613, 0.6996, 0.9071], ["O", "2i", 0.3802, 0.28, 0.9009], ["N", "2i", 0.0937, 0.3982, 0.0119], ["N", "2i", 0.3907, 0.1015, 0.0095], ["H", "2i", 0.1302, 0.0403, 0.1036], ["H", "2i", 0.2003, 0.6447, 0.0918], ["H", "2i", 0.3171, 0.8572, 0.0844], ["H", "2i", 0.3715, 0.4575, 0.1133], ["F", "2i", 0.0275, 0.9366, 0.7543], ["F", "2i", 0.172, 0.4409, 0.753], ["F", "2i", 0.1651, 0.85, 0.4148], ["F", "2i", 0.1746, 0.3193, 0.392], ["F", "2i", 0.2311, 0.6536, 0.4803], ["F", "2i", 0.2456, 0.9859, 0.6005], ["F", "2i", 0.3352, 0.1363, 0.4698], ["F", "2i", 0.4297, 0.4915, 0.6011], ["F", "2i", 0.397, 0.3757, 0.2411], ["F", "2i", 0.4429, 0.9035, 0.2672]], "relaxed_in": "r²SCAN+rVV10", "starting_structure": "a measured one from the Crystallography Open Database"}, "values": {"filled_shells": {"Cu 3d": {"electrons_per_atom": 9.3, "centre_eV": -2.06, "lower_mark_eV": -4.5, "upper_mark_eV": -0.6}, "C 2p": {"electrons_per_atom": 2.3, "centre_eV": -5.91, "lower_mark_eV": -10.2, "upper_mark_eV": -0.9}, "O 2p": {"electrons_per_atom": 4.7, "centre_eV": -3.55, "lower_mark_eV": -7.5, "upper_mark_eV": -0.8}, "N 2p": {"electrons_per_atom": 3.2, "centre_eV": -5.27, "lower_mark_eV": -8.8, "upper_mark_eV": -2.3}, "H 1s": {"electrons_per_atom": 0.6, "centre_eV": -6.4, "lower_mark_eV": -9.0, "upper_mark_eV": -4.0}, "F 2p": {"electrons_per_atom": 5.2, "centre_eV": -6.23, "lower_mark_eV": -9.5, "upper_mark_eV": -3.4}}, "shares_within_0.3_eV_of_the_valence_band_top_percent": {"O 2p": 30, "Cu 3d": 29, "C 2p": 20, "N 2p": 10, "F 2p": 4, "H 1s": 1, "the rest": 6}, "shares_within_0.3_eV_of_the_conduction_band_bottom_percent": {"Cu 3d": 54, "O 2p": 15, "N 2p": 14, "C 2p": 7, "H 1s": 1, "the rest": 8}, "shares_of_the_highest_filled_state_percent": {"O 2p": 29, "Cu 3d": 28, "N 2p": 18, "C 2p": 13, "F 2p": 2, "H 1s": 2, "the rest": 9}, "shares_of_the_lowest_empty_state_percent": {"Cu 3d": 58, "O 2p": 16, "N 2p": 11, "C 2p": 5, "H 1s": 1, "the rest": 8}}, "ground_state": {"method": "r²SCAN+rVV10", "program": "our DFT code", "energy_above_hull_meV_per_atom": 325, "magnetic_order": "antiferromagnetic"}, "notes_on_the_results": {"notes": ["What a shell has below the lowest energy that is counted, as in the 2s bands of N, O and F, is left out, so its count can be short. That limit may run through a band here, so the marks and centres of C 2p may depend on it.", "The remaining notes are on the crystal's structure and ground state.", "Its volume ends 9% smaller than in the measured structure from which it began. The calculation leaves out thermal and zero-point expansion."]}, "run_times": {"this_property": ["Our DFT code, r²SCAN+rVV10 single point with density of states (78 atoms, 54 k-points, 240-point k-mesh for the density of states, spin-polarised): 26 min on 16 vCPUs (AMD EPYC)."]}}